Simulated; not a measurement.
{"formula": "Na2CaCdAs2", "space_group": "Pmc2_1", "property": "band gap", "method": {"name": "HSE06, without phonons or spin–orbit coupling, but for the values that name the coupling", "program": "dft", "known_error": "In our tests on 27 semiconductors to which it gave under 1 eV, HSE06 missed the measured gap by 0.2 eV on average."}, "notes": ["Coordinates of k are in the reciprocal axes of the conventional cell."], "values": {"band_gap_eV": 0.84, "gap_type": "indirect", "valence_top_at": "zone-boundary point k = (0, 0.5, 0)", "conduction_bottom_at": "Γ", "least_direct_gap_eV": 0.87, "least_direct_gap_at": "Γ", "band_gap_with_spin_orbit_eV": 0.79}, "structure": {"cell": {"a": 4.407, "b": 8.653, "c": 7.404}, "sites": [["Na", "2a", 0, 0.1693, 0], ["Na", "2b", 0.5, 0.0835, 0.3231], ["Ca", "2a", 0, 0.4373, 0.3748], ["Cd", "2b", 0.5, 0.3094, 0.7121], ["As", "2a", 0, 0.1559, 0.6027], ["As", "2b", 0.5, 0.3839, 0.0859]], "relaxed_in": "r²SCAN", "starting_structure": "a calculated one, made by putting other elements into a structure from the Materials Project or the Crystallography Open Database and relaxing it with the learned potential PET-OMat"}, "ground_state": {"method": "r²SCAN", "program": "dft", "energy_above_hull_meV_per_atom": 0, "band_gap_eV": 0.7, "magnetic_order": "none"}, "notes_on_the_results": {"notes": ["The gap with spin–orbit coupling is HSE06's, less the 0.05 eV that the coupling takes from the gap in r²SCAN on this structure."]}, "run_times": {"this_property": ["HSE06 single point with band energies (12 atoms, 72 k-points, bands at 4 k-points): 96 s on 16 vCPUs (Intel Xeon).", "r²SCAN+SOC single point with band energies (12 atoms, 48 k-points, with a search for the band edges over many further k-points): 85 s on 16 vCPUs (Intel Xeon).", "Together these used 48 vCPU-minutes.", "Of these, the runs added for a study of the band edges with spin–orbit coupling (methods run: r²SCAN+SOC) used 23 vCPU-minutes.", "A calculation may also rest on runs that weren't added for it."]}}